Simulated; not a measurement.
{"property": "migration barrier, by several methods", "host": "CdTe", "host_structure": "zinc-blende", "defect": "interstitial In", "charge": 1, "unpaired_electrons": 0, "definition": "The highest point of the lowest path that was found on which the guest can travel without end in at least one direction, counted from the defect's lowest form (a form is a relaxed local minimum), at a fixed charge and spin. As for diffusion in equilibrium, the path needn't pass through that form, though a guest that starts there has to get out of it first. The guest may take a host atom's site while that atom stays beside it (within 3.3 Å for the lowest form, unless the path has a lower one, and about 4.7 Å on the way, or 0.3 Å more in the larger cell). It leaves out the energy to form the defect, and any trapping at others. That path is r²SCAN's, for travel in all three dimensions. A rough first look in r²SCAN tried the charges +3 and +1. This one was taken as the lowest of those over part of the gap. It needn't be the stable one at a given Fermi level.", "in_every_method": "The structures are r²SCAN's, in fixed supercells on the host's r²SCAN lattice, and the other methods' values are at those. A method shares the doubts of those that it builds on. There is no zero-point, thermal or spin–orbit term, and the two functionals have no added dispersion term. The values are for supercells with no spin polarisation, and a state with opposite moments on two parts of the defect can be lower. A charged cell has a uniform background, and no correction, which would nearly cancel in a barrier.", "check_against_measurements": "Only the two functionals were set against measurements of anything like this defect. The search can miss a lower form or path, which no later method would mend, and a measured barrier can include trapping or be along a harder direction.", "methods": [{"method": "r²SCAN", "program": "dft", "how": "Plane-wave PAW DFT, on the host's r²SCAN lattice, with the supercell fixed and all atoms free. Forms were relaxed from many starts and joined by climbing-image elastic bands, in r²SCAN at 420 eV, in 64 sites with 2×2×2 k-points. The search then went on from its low forms and hops in 128 sites with one mean-value k-point. In all it took 49 relaxations and 24 bands in r²SCAN. r²SCAN's barrier is from single points on the deciding structures, at 520 eV with 2×2×2 k-points. Those runs were made earlier, and aren't among the times below.", "known_error": "It missed 10 loosely measured barriers of interstitials, most in nitrides, by 0.43 eV on average (at worst 1.15 too low).", "barrier_eV": 0.8}, {"method": "HSE06", "program": "dft", "how": "r²SCAN's value, plus the change from r²SCAN to HSE06 in self-consistent single points, in 64 sites at 520 eV with 2×2×2 k-points.", "known_error": "With its own structures it did about as well as r²SCAN on those.", "barrier_eV": 0.81}, {"method": "RPA+ on r²SCAN's orbitals", "program": "dft", "how": "r²SCAN's value, plus the change from r²SCAN to exact exchange with random-phase correlation and a local short-range correction, evaluated once on r²SCAN's orbitals. That is for the whole cell of 64 sites at 500 eV, without the cores' correlation, at the one k-point (½, ½, 0).", "known_error": "It wasn't checked on this sort of defect, and was no nearer than r²SCAN to other guests' measured barriers. Another k-point moved its change by up to 0.24 eV in a test with a small gap, and by 0.03 or less in four others.", "barrier_eV": 0.78, "each_run_with_its_scf": ["84.0 minutes on 32 vCPUs, with 42 GiB", "105.2 minutes on 32 vCPUs, with 42 GiB"]}, {"method": "RPA+ on HSE06's orbitals", "program": "dft", "how": "HSE06's value, plus the change from HSE06 to exact exchange with random-phase correlation and a local short-range correction, evaluated once on HSE06's orbitals. That is for the whole cell of 64 sites at 500 eV, without the cores' correlation, at the one k-point (½, ½, 0).", "known_error": "It wasn't checked on this sort of defect, and was no nearer than r²SCAN to other guests' measured barriers. Other k-points moved its change by up to 0.05 eV in five hops in Si and Ge.", "barrier_eV": 0.78, "each_run_with_its_scf": ["104.6 minutes on 60 vCPUs, with 51 GiB", "130.8 minutes on 60 vCPUs, with 51 GiB"]}, {"method": "CCSD(T) embedded in RPA+", "program": "dft", "how": "The value in RPA+ on HSE06's orbitals, plus the change when coupled cluster with singles, doubles and perturbative triples replaces it for a region around the defect, in the same cell and at the same k-point. It keeps about 8 to 11 virtual natural orbitals for each occupied one, with an MP2 correction for more. The rest of the crystal stays in RPA+.", "known_error": "It wasn't checked on this sort of defect, and was no nearer than r²SCAN to other guests' measured barriers. A larger region or more virtual orbitals moved it by up to 0.03 eV in five simple closed-shell hops.", "why_null": "It wasn't run, since a region of whole shells, with all the nearest neighbours of the atoms that change, would have over about 48 occupied orbitals, the limit that was set for these machines' memory.", "barrier_eV": null}], "structures": {"about": "r²SCAN's places in the smaller cell, in Å, of the atoms near the change, at the minimum and then at the saddle, where like atoms are paired by nearness. The saddle needn't lie beside the minimum, so the arrows needn't show a single hop, and an atom's periodic image may be nearer to the guest than the place that is shown.", "unit_cell_ang": [[6.557, 0.0, 0.0], [0.0, 6.557, 0.0], [0.0, 0.0, 6.557]], "supercell_ang": [[0.0, 0.0, 13.115], [13.115, 0.0, 0.0], [0.0, 13.115, 0.0]], "atoms": ["In 0.00 0.00 0.00 → 0.84 0.54 1.73", "Cd 1.77 -1.76 1.75 → 2.19 -1.87 1.07", "Te 0.00 0.00 3.32 → -0.80 0.70 4.02", "Te 3.36 -3.35 3.35 → 3.26 -3.20 3.27", "Te 0.01 -3.33 -0.01 → 0.03 -3.27 -0.03", "Te 3.34 0.00 0.00 → 3.71 -0.01 -0.37", "Cd -1.66 -1.66 4.94 → -1.76 -1.78 5.03", "Cd 1.67 1.66 4.93 → 1.61 1.78 5.13", "Cd -1.77 1.77 1.76 → -2.10 1.92 1.69", "Cd 1.77 1.75 -1.77 → 1.76 1.59 -1.72", "Cd -1.76 -1.76 -1.77 → -1.59 -1.60 -1.66", "Te 0.00 3.33 0.00 → 0.02 3.14 0.04"]}, "run_times": ["r²SCAN single point, in the DFT code, 2 runs (65 atoms): 55 to 59 s each on 16 vCPUs (AMD EPYC).", "HSE06 single point, in the DFT code, 2 runs (65 atoms): 432 to 495 s each on 16 vCPUs (AMD EPYC).", "RPA+ single point on r²SCAN's orbitals, in the DFT code, 2 runs (65 atoms): 5,044 to 6,312 s each on 32 vCPUs (AMD EPYC, Intel Xeon).", "RPA+ single point on HSE06's orbitals, in the DFT code, 2 runs (65 atoms): 6,279 to 7,852 s each on 60 vCPUs (Intel Xeon)."]}